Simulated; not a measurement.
{"formula": "TlNiO3", "space_group": "Pnma", "property": "relaxed structure and formation energy", "method": {"name": "r²SCAN", "program": "our DFT code", "known_error": "On oxides and halides in our tests, it missed measured formation enthalpies by 0.07 eV per atom and volumes by 1% on average. Its competing phases and elements may have used any of our builds. Put on one zero, their energies agreed within 0.13 meV per atom in nine of ten, but about one magnetic run in fifty ended in another state."}, "notes": ["A learned potential took the relaxation's first steps, and DFT finished it. No distortion of lower symmetry was looked for, except any that an order of spins or orbitals brings, so the crystal may be unstable against one.", "The values with spin–orbit coupling rest on a further run, with no atom moved and the spins started along c. All the others leave it out. In our tests on six compounds, our DFT code and VASP differed by 0.01 eV per atom on average in the coupling's effect on the formation energy.", "The hull is built from a list of measured and predicted phases of these elements, in the same method. Most of those were relaxed by a learned potential and then loosely by DFT, which in a few left the potential's cell as it was.", "In our tests the cohesive energies of 22 transition metals missed by 0.4 eV per atom on average, and a compound carries its elements' errors in proportion.", "Without spin–orbit coupling, which lowers free atoms of Tl, Pb, Bi and Po, the cohesive energy is too high.", "The states at the Fermi level are averaged over about 0.1 eV.", "A label such as O1 counts that element's sites, in the structure's order.", "The measured crystal that matches it was made under high pressure, and may be only metastable at normal pressure.", "The formation energy is relative to hcp Tl, ferromagnetic fcc Ni and O₂ molecules.", "Without a U, r²SCAN can turn an insulating oxide or halide with moments into a metal.", "r²SCAN can give a metal moments that are too large, or that the real one lacks, and can choose the wrong order."], "caution": "Some of these results are doubtful; see the notes after them.", "structure": {"cell": {"a": 5.35, "b": 7.572, "c": 5.236}, "sites": [["Tl", "4c", 0.0476, 0.25, 0.4849], ["Ni", "4a", 0, 0, 0], ["O", "4c", 0.4591, 0.25, 0.6023], ["O", "8d", 0.2076, 0.5559, 0.7048]], "relaxed_in": "r²SCAN", "before_relaxation": {"source": "a measured one from the Crystallography Open Database", "space_group": "Pnma", "cell": {"a": 5.368, "b": 7.562, "c": 5.255}, "sites": [["Tl", "4c", 0.0486, 0.25, 0.486], ["Ni", "4a", 0, 0, 0], ["O", "4c", 0.454, 0.25, 0.595], ["O", "8d", 0.203, 0.551, 0.696]]}}, "values": {"formation_energy_eV_per_atom": -0.893, "energy_above_hull_meV_per_atom": 33, "cohesive_energy_eV_per_atom": 3.95, "band_gap_eV": 0.0, "states_at_fermi_level_per_eV_per_atom": 0.12, "unenhanced_sommerfeld_coefficient_mJ_per_K2_per_mol_of_atoms": 0.29, "density_g_per_cm3": 9.74, "volume_Å3_per_atom": 10.6, "magnetic_order": "ferromagnetic", "kind_of_order_is_decided_in_this_method": true, "net_moment_μB_per_formula_unit": 1.0, "formation_energy_with_spin_orbit_eV_per_atom": -0.874, "band_gap_with_spin_orbit_eV": 0.0, "states_at_fermi_level_with_spin_orbit_per_eV_per_atom": 0.12, "dimensions_of_bonding": 3, "is_polar": false, "nearest_neighbours_Å": {"Ni–O": 1.94, "Tl–O": 2.21}, "neighbours": {"Tl": "8 O at 2.21 to 2.72 Å [1 more O at 3.11 Å]", "Ni": "6 O (2 at 1.94, 2 at 1.95 and 2 at 1.98 Å) [NiO₆ octahedron, angles 87 to 93°]", "O1": "2 Ni at 1.98 Å (146° apart) and 2 Tl at 2.21 and 2.29 Å", "O2": "2 Ni at 1.94 and 1.95 Å (148° apart) and 3 Tl (1 at 2.24, 1 at 2.45 and 1 at 2.72 Å)"}, "shortest_distances_of_other_pairs_Å": {"Tl–Ni": 3.07, "Tl–Tl": 3.63, "Ni–Ni": 3.74}, "lowest_mixture_of_other_formulas": [{"formula": "Ni2O3", "space_group": "R-3c", "share_of_atoms": 0.5, "formation_energy_eV_per_atom": -1.069, "structure_is_by_analogy": true}, {"formula": "Tl2O3", "space_group": "Ia-3", "share_of_atoms": 0.5, "formation_energy_eV_per_atom": -0.783, "structure_is_from": "the Materials Project"}], "energy_above_that_mixture_meV_per_atom": 33}, "measured": ["Measured at an unlisted temperature: a = 5.368 Å, b = 7.562 Å and c = 5.255 Å (Kim et al., Journal of Materials Chemistry 11, 487, 2001; COD 7221317). That crystal was made under high pressure. The relaxed volume is 0.6% smaller. In the measured cell, the relaxed fractional coordinates put every atom within 0.07 Å of its measured place.", "Measured on TlNiO3 (P21/c): volume 10.66 Å³/atom (diffraction)."], "notes_on_the_results": {"notes": ["Through its 8 O, Tl shares faces with 2 Ni, edges with 4 Tl and 4 Ni, and corners with 6 Tl and 2 Ni. Through its 6 O, Ni shares faces with 2 Tl, edges with 4 Tl, and corners with 2 Tl and 6 Ni (Ni–O–Ni 146 to 148°).", "Another structure of this formula, a measured one (COD 4002507) in space group P2_1/c, lies 4 meV per atom below the crystal, which counts as a tie, and has nearly the same volume.", "The relaxed crystal is itself among the listed phases, one from the Materials Project, and the Materials Project or the COD lists a sample in its space group.", "It has no gap, as the valence and conduction bands overlap, by at least 0.55 eV.", "With spin–orbit coupling it has no gap, as the valence and conduction bands, of both spins together, overlap by at least 0.55 eV. Without it there is none, as they overlap by at least 0.55 eV. The two overlaps come from different k-points, so a change in them needn't all be the coupling's."]}, "run_times": {"relaxation_and_ground_state": ["The learned potential PET-OMat, first guess at the structure, which DFT may not use (20 atoms): 12 s on 4 vCPUs (AMD EPYC).", "Our DFT code, r²SCAN single point, 2 runs (20 atoms): 11 s (144 k-points, light settings) and 13 s (36 k-points, spin-polarised) on 4 vCPUs (AMD EPYC).", "Our DFT code, r²SCAN single point, 23 runs (spin-polarised): from 6 s (20 atoms, 160 k-points, light settings) to 69 s (40 atoms, 200 k-points) on 16 vCPUs, summing to 9.0 min.", "Our DFT code, r²SCAN relaxation, 3 runs (spin-polarised): from 44 s (20 atoms, 200 k-points, 9 steps) to 56 s (20 atoms, 200 k-points, 7 steps) on 16 vCPUs (AMD EPYC), summing to 2.5 min.", "Our DFT code, r²SCAN single point with band energies, 6 runs (20 atoms, 400 k-points, spin-polarised): from 24 s (bands at 22 k-points) to 53 s (bands at 294 k-points) on 16 vCPUs (AMD EPYC), summing to 3.5 min.", "Our DFT code, r²SCAN single point with density of states (20 atoms, 96 k-points, 768-point k-mesh for the density of states, spin-polarised): 32 s on 16 vCPUs (AMD EPYC).", "Our DFT code, r²SCAN+SOC single point with density of states (20 atoms, 96 k-points, 768-point k-mesh for the density of states): 68 s on 16 vCPUs (AMD EPYC).", "Our DFT code, r²SCAN+SOC single point with band energies (20 atoms, 96 k-points, bands at 18 k-points): 38 s on 16 vCPUs (AMD EPYC).", "Together these used 4.7 vCPU-hours."]}}